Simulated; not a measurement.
{"series": "added X (1.2 per nm², or 1/12 for each (1×1) cell of the unreconstructed face), on bare W(110)", "what_changes": "the halogen X", "about": "These values are gathered from the members' own records, and the series may have further members that aren't given here. A pair of members is compared in the methods that have both. The methods disagree on it if two put it in opposite orders, each by more than any stated margin, and it's otherwise too close to tell if one is within that margin. Signs are counted likewise. A percentage is null where the mean size is within the margin. Agreement between methods doesn't show that they're right.", "quantities": [{"quantity": "the mean energy of 1/2 X₂(g) → X(surface), in eV", "methods_and_checks": ["r²SCAN+rVV10, on the lowest structures that a search on learned potentials and DFT's relaxations found. A mean or a change counts from the starting surface. RPBE and rev-vdW-DF2 are single points on the r²SCAN+rVV10 structures and lattice, and of those only rev-vdW-DF2 has dispersion. The cell keeps the untreated lattice, so a modified layer can be strained. Energies have no zero-point, thermal or spin–orbit terms, and none is a barrier. Against measurements, r²SCAN+rVV10 overbound atoms on metals by a mean 12% of their bonds (28% for halogens), where RPBE erred by 5%, and its shifts of levels were off by 38%. Both missed our marks."], "members": [{"member": "F", "note": "The added atoms lie on the surface, and break none of its back bonds.", "r²SCAN+rVV10": -4.11, "RPBE": -3.52, "rev-vdW-DF2": -3.88}, {"member": "Cl", "note": "The added atoms lie on the surface, and break none of its back bonds.", "r²SCAN+rVV10": -3.09, "RPBE": -2.35, "rev-vdW-DF2": -2.82}, {"member": "Br", "note": "The added atoms lie on the surface, and break none of its back bonds.", "r²SCAN+rVV10": -2.9, "RPBE": -2.15, "rev-vdW-DF2": -2.63}, {"member": "I", "note": "The added atoms lie on the surface, and break none of its back bonds.", "r²SCAN+rVV10": -2.75, "RPBE": -1.96, "rev-vdW-DF2": -2.49}], "agreement": {"margin": 0.03, "all methods": {"on_each_member's_sign": {"agree": 4, "disagree": 0}, "on_each_pair's_order": {"agree": 6, "disagree": 0}}, "RPBE against r²SCAN+rVV10": {"on_each_member's_sign": {"agree": 4, "disagree": 0}, "on_each_pair's_order": {"agree": 6, "disagree": 0}, "mean_difference": 0.718, "mean_absolute_difference_as_percent_of_the_mean_size": 22.3, "mean_absolute_difference_in_changes_between_members_as_percent_of_their_mean_size": 14.3}, "rev-vdW-DF2 against r²SCAN+rVV10": {"on_each_member's_sign": {"agree": 4, "disagree": 0}, "on_each_pair's_order": {"agree": 6, "disagree": 0}, "mean_difference": 0.258, "mean_absolute_difference_as_percent_of_the_mean_size": 8.0, "mean_absolute_difference_in_changes_between_members_as_percent_of_their_mean_size": 3.0}}}, {"quantity": "the change of the work function, in eV", "methods_and_checks": ["r²SCAN+rVV10, on the lowest structures that a search on learned potentials and DFT's relaxations found. A mean or a change counts from the starting surface. RPBE and rev-vdW-DF2 are single points on the r²SCAN+rVV10 structures and lattice, and of those only rev-vdW-DF2 has dispersion. The cell keeps the untreated lattice, so a modified layer can be strained. Energies have no zero-point, thermal or spin–orbit terms, and none is a barrier. Against measurements, r²SCAN+rVV10 overbound atoms on metals by a mean 12% of their bonds (28% for halogens), where RPBE erred by 5%, and its shifts of levels were off by 38%. Both missed our marks."], "members": [{"member": "F", "r²SCAN+rVV10": 0.05, "RPBE": 0.06, "rev-vdW-DF2": 0.07}, {"member": "Cl", "r²SCAN+rVV10": -0.18, "RPBE": -0.15, "rev-vdW-DF2": -0.16}, {"member": "Br", "r²SCAN+rVV10": -0.27, "RPBE": -0.25, "rev-vdW-DF2": -0.26}, {"member": "I", "r²SCAN+rVV10": -0.43, "RPBE": -0.4, "rev-vdW-DF2": -0.42}], "agreement": {"margin": 0.03, "all methods": {"on_each_member's_sign": {"agree": 4, "disagree": 0}, "on_each_pair's_order": {"agree": 6, "disagree": 0}}, "RPBE against r²SCAN+rVV10": {"on_each_member's_sign": {"agree": 4, "disagree": 0}, "on_each_pair's_order": {"agree": 6, "disagree": 0}, "mean_difference": 0.0225, "mean_absolute_difference_as_percent_of_the_mean_size": 9.7, "mean_absolute_difference_in_changes_between_members_as_percent_of_their_mean_size": 4.6}, "rev-vdW-DF2 against r²SCAN+rVV10": {"on_each_member's_sign": {"agree": 4, "disagree": 0}, "on_each_pair's_order": {"agree": 6, "disagree": 0}, "mean_difference": 0.015, "mean_absolute_difference_as_percent_of_the_mean_size": 6.5, "mean_absolute_difference_in_changes_between_members_as_percent_of_their_mean_size": 2.6}}}, {"quantity": "the energy to take off W(g), in eV", "methods_and_checks": ["r²SCAN+rVV10. Each value is one local removal from the lowest structure that a search found, with ligands from within 5 Å. What stays behind was only relaxed, so a value is an upper bound, and can jump by several eV between members with the atom that was within reach and how well its hole heals. All the methods share those structures, so their agreement doesn't make such a jump a trend in etching. None has been checked against a measurement. RPBE and rev-vdW-DF2 are single points on the r²SCAN+rVV10 structures and lattice, and of those only rev-vdW-DF2 has dispersion. The cell keeps the untreated lattice, so a modified layer can be strained. Energies have no zero-point, thermal or spin–orbit terms, and none is a barrier."], "members": [{"member": "F", "note": "Bonds cut: 6 W–W and 1 W–F.", "r²SCAN+rVV10": 9.71, "RPBE": 8.83, "rev-vdW-DF2": 9.96}, {"member": "Cl", "note": "Bonds cut: 6 W–W and 1 W–Cl.", "r²SCAN+rVV10": 9.93, "RPBE": 9.03, "rev-vdW-DF2": 10.17}, {"member": "Br", "note": "Bonds cut: 6 W–W and 1 W–Br.", "r²SCAN+rVV10": 9.88, "RPBE": 9.01, "rev-vdW-DF2": 10.12}, {"member": "I", "note": "Bonds cut: 6 W–W and 1 W–I.", "r²SCAN+rVV10": 9.82, "RPBE": 8.97, "rev-vdW-DF2": 10.05}], "agreement": {"margin": 0.03, "all methods": {"on_each_member's_sign": {"agree": 4, "disagree": 0}, "on_each_pair's_order": {"agree": 5, "disagree": 0, "too_close_to_tell": 1}}, "RPBE against r²SCAN+rVV10": {"on_each_member's_sign": {"agree": 4, "disagree": 0}, "on_each_pair's_order": {"agree": 5, "disagree": 0, "too_close_to_tell": 1}, "mean_difference": -0.875, "mean_absolute_difference_as_percent_of_the_mean_size": 8.9, "mean_absolute_difference_in_changes_between_members_as_percent_of_their_mean_size": 22.2}, "rev-vdW-DF2 against r²SCAN+rVV10": {"on_each_member's_sign": {"agree": 4, "disagree": 0}, "on_each_pair's_order": {"agree": 6, "disagree": 0}, "mean_difference": 0.24, "mean_absolute_difference_as_percent_of_the_mean_size": 2.4, "mean_absolute_difference_in_changes_between_members_as_percent_of_their_mean_size": 8.3}}}]}